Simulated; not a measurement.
{"formula": "Ba2Co(SeO3)2Cl2", "space_group": "Pnnm", "property": "altermagnetism and spin splitting", "method": {"name": "r²SCAN+U (U = 2.3 eV on Co)", "program": "dft", "known_error": "Its classing of a given order agreed with a second analysis for all 137 antiferromagnets in our tests, so it is as sure as the calculated order and structure."}, "notes": ["In the calculated order, spins are opposed in all of the Co–Co pairs at 5.40 Å and in none at 6.78 Å. The real crystal's pattern can be another.", "The remaining notes are on the crystal's structure and ground state.", "In our tests on oxides, the gap in r²SCAN with a U missed measured ones by 0.5 eV on average, and was about as often too wide as too narrow.", "r²SCAN+U can choose the wrong magnetic order, or give one to a crystal that really has none."], "structure": {"cell": {"a": 6.781, "b": 12.687, "c": 5.398}, "sites": [["Ba", "4g", 0.2981, 0.269, 0], ["Co", "2a", 0, 0, 0], ["Se", "4g", 0.2459, 0.5728, 0], ["Cl", "4g", 0.3218, 0.897, 0], ["O", "4g", 0.0881, 0.6745, 0], ["O", "8h", 0.1005, 0.1086, 0.2599]], "relaxed_in": "r²SCAN+U (U = 2.3 eV on Co)", "starting_structure": "a measured one from the Crystallography Open Database"}, "values": {"is_altermagnet": false, "largest_spin_moment_within_a_sphere_μB": 2.61, "best_other_order_less_best_altermagnet_meV_per_magnetic_atom": -2.8}, "ground_state": {"method": "r²SCAN+U", "program": "dft", "energy_above_hull_meV_per_atom": 0, "magnetic_order": "antiferromagnetic"}, "notes_on_the_results": {"notes": ["It isn't an altermagnet, since a translation takes one spin's atoms to the other's, which makes the two spins' bands the same at every k-point. Of the orders that were searched, the best altermagnet lies 2.8 meV per Co higher. That compares the best order of each sort on the structure and k-points of the search's rougher runs, and so leaves out what each gains by relaxing."]}}